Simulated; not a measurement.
{"formula": "ZnBrF", "space_group": "P2_1/c", "property": "effective masses", "method": {"name": "r²SCAN+rVV10 without spin–orbit coupling or phonons, as the bare bands' conductivity masses, averaged over each edge's carriers at 300 K", "program": "The DFT code and BoltzTraP2 26.3.1", "known_error": "We have no test on bands as narrow as its holes', whose masses depend strongly on the functional, and whose real carriers often hop as small polarons, while in our tests the electrons' masses of 12 semiconductors were 8% off HSE06's."}, "notes": ["The layers lie in the bc plane.", "A carrier's mass is the harmonic mean over directions.", "The distance to the next band is the least at one k-point, among the states within 0.1 eV of the edge.", "Coordinates of k are in the reciprocal axes of the conventional cell.", "The remaining notes are on the crystal's structure and ground state.", "The gap of a halide in r²SCAN+rVV10 is typically 25 to 35% too narrow, by our tests."], "structure": {"cell": {"a": 8.154, "b": 4.983, "c": 7.202, "beta": 104.93}, "sites": [["Zn", "4e", 0.1538, 0.1827, 0.2857], ["Br", "4e", 0.3239, 0.1052, 0.6077], ["F", "4e", 0.0473, 0.6454, 0.6837]], "relaxed_in": "r²SCAN+rVV10", "starting_structure": "a calculated one from the Alexandria database"}, "values": {"electron_mass_mₑ": 0.42, "electron_masses_by_direction_mₑ": {"at 16° from [10−1]": 0.36, "at 9° from [101]": 0.41, "along b": 0.49}, "electron_mass_within_layers_mₑ": 0.42, "electron_density_of_states_mass_mₑ": 0.41, "effective_density_of_conduction_states_at_300_K_per_cm3": 6.6e+18, "conduction_bottom_at": "Γ", "distance_to_the_next_conduction_band_eV": 2.0, "hole_mass_mₑ": 4.3, "hole_masses_by_direction_mₑ": {"at 16° from [10−1]": 3.2, "along b": 4.2, "at 9° from [101]": 7.1}, "hole_mass_within_layers_mₑ": 3.9, "hole_density_of_states_mass_mₑ": 6.8, "effective_density_of_valence_states_at_300_K_per_cm3": 4.4e+20, "valence_top_at": "near k = (0.3, 0, 0.3)", "distance_to_the_next_valence_band_eV": 0.0}, "ground_state": {"method": "r²SCAN+rVV10", "program": "dft", "energy_above_hull_meV_per_atom": 98, "magnetic_order": "none"}, "run_times": {"this_property": ["r²SCAN+rVV10 single point with band energies, 6 runs (12 atoms, 36 k-points): from 4 s (bands at 56 k-points) to 18 s (bands at 320 k-points) on 16 vCPUs, summing to 73 s.", "r²SCAN+rVV10 single point with band energies (12 atoms, 36 k-points, bands at 1 k-point): 13 s on 4 vCPUs (Intel Xeon).", "BoltzTraP2, band interpolation and Boltzmann transport (12 atoms, 7 bands, 689 irreducible k-points): 23 s on 4 vCPUs (AMD EPYC).", "Together these used 22 vCPU-minutes."]}}